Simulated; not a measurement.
{"material": "amorphous Ba₃₀Si₃₀Zr₂₂La₁₈ oxide", "nominal_atomic_percent": {"Ba": 11.49, "La": 6.9, "O": 61.69, "Si": 11.49, "Zr": 8.43}, "how_its_cells_were_made": "The learned potential PET-MAD-S 1.6 cooled 6 melts of about 100 atoms (starting temperature 4100 to 4300 K) at 90 to 96 K/ps, with its pressure corrected to DFT's, to 45% of their starting temperature, and then to 300 K in a few ps. VASP, in r²SCAN+rVV10 without spin, then relaxed each glass's atoms and volume at 0 K. Springs kept the hot anions from pairing. So fast a quench leaves more disorder than a real glass has, and the composition may really crystallise or unmix.", "cell": "Number 5 of 6. One cell's values scatter about the glass's.", "atoms_in_the_cell": {"Ba": 12, "La": 6, "O": 61, "Si": 12, "Zr": 8}, "structure": {"method": "A learned potential's quench, last relaxed in r²SCAN+rVV10 by our DFT code.", "cubic_cell_side_angstrom": 11.619, "positions_angstrom": {"Ba": [[0.87, 4.43, 2.66], [11.44, 1.28, 5.24], [9.79, 1.71, 0.2], [7.25, 9.26, 2.5], [11.6, 5.74, 9.81], [4.9, 5.78, 2.88], [4.29, 8.83, 6.59], [7.43, 5.59, 11.27], [8.83, 2.77, 7.99], [1.42, 8.2, 3.37], [10.91, 9.13, 11.57], [3.75, 2.62, 4.66]], "La": [[3.97, 4.75, 8.97], [4.09, 8.5, 10.55], [8.3, 4.03, 3.74], [0.63, 9.01, 7.24], [1.71, 0.18, 1.64], [7.27, 10.95, 8.99]], "O": [[2.05, 0.75, 4.21], [6.75, 5.26, 4.92], [5.45, 11.59, 7.36], [2.15, 2.51, 1.85], [2.1, 10.0, 5.53], [5.75, 9.55, 0.34], [1.73, 4.26, 8.24], [3.79, 7.33, 1.04], [9.74, 10.95, 4.12], [5.62, 3.39, 11.27], [2.89, 5.11, 4.44], [9.42, 0.4, 9.23], [8.04, 0.28, 6.64], [8.15, 7.56, 5.0], [10.63, 10.98, 6.93], [2.56, 9.3, 8.68], [0.02, 10.08, 2.36], [7.78, 6.22, 2.22], [2.94, 10.2, 3.04], [3.2, 2.76, 10.18], [2.65, 6.41, 10.47], [10.0, 7.42, 3.07], [10.63, 7.99, 8.85], [9.66, 3.3, 5.5], [3.8, 0.84, 0.75], [0.16, 10.65, 9.15], [6.96, 0.94, 11.13], [1.18, 6.59, 1.14], [10.42, 4.81, 7.57], [8.53, 9.2, 7.59], [5.67, 6.39, 9.54], [2.31, 9.94, 11.49], [7.72, 2.53, 2.07], [11.41, 1.57, 8.06], [3.61, 6.2, 7.27], [6.18, 0.29, 2.21], [2.43, 0.86, 8.36], [1.12, 0.87, 10.84], [7.1, 10.16, 4.96], [6.28, 2.12, 9.0], [9.28, 10.73, 1.46], [5.95, 8.82, 8.74], [5.08, 2.83, 2.34], [10.11, 5.8, 5.07], [4.36, 11.4, 4.97], [8.69, 9.35, 10.15], [1.19, 7.1, 6.0], [9.68, 6.85, 0.44], [0.5, 4.1, 5.51], [8.1, 7.06, 9.0], [11.48, 3.36, 10.46], [3.17, 4.83, 0.95], [4.49, 11.33, 9.99], [5.58, 7.62, 4.54], [4.22, 2.9, 7.23], [6.45, 6.94, 6.96], [10.99, 0.98, 2.48], [9.97, 4.84, 2.24], [6.49, 1.9, 4.32], [10.45, 8.56, 5.44], [8.13, 3.27, 10.47]], "Si": [[10.36, 11.08, 2.61], [10.79, 0.1, 8.42], [2.64, 6.32, 0.49], [6.72, 2.47, 10.53], [6.53, 7.32, 8.54], [6.7, 6.81, 5.35], [9.74, 7.32, 4.71], [9.08, 8.4, 8.91], [10.64, 4.53, 6.03], [2.86, 10.97, 4.46], [6.38, 1.84, 2.64], [9.4, 6.33, 1.93]], "Zr": [[3.68, 2.85, 0.64], [5.41, 11.45, 0.29], [8.97, 10.18, 5.85], [2.15, 11.01, 9.83], [1.21, 2.49, 9.38], [2.1, 5.42, 6.27], [6.3, 0.22, 5.53], [4.37, 1.35, 8.4]]}}, "density": {"method": "The volume that VASP's r²SCAN+rVV10 gave after the learned potential's quench.", "known_error": "It was 4% from the measured density (root mean square) in 45 oxide glasses and dense films.", "g_per_cm3": 4.79}, "thermal_conductivity": {"method": "Calculated by the harmonic theory of Allen and Feldman, in r²SCAN+rVV10 without spin, by our plane-wave PAW DFT code. That relaxed the cell's atoms again at its volume, to 0.003 eV/Å, and found its force constants by perturbation theory, at 500 eV and Γ. They were interpolated to 4×4×4 wavevectors, with the long-ranged forces of the Born charges. A mode's diffusivity sums its couplings to the others by the heat flux, and we gave that sum's delta function a Gaussian's standard deviation of 1 meV, which is four spacings of the lower half of the modes. The modes have Bose–Einstein statistics, and the structure is frozen at every temperature. Anharmonicity, the long free paths of sound waves, any electrons' heat and a film's interfaces are left out.", "known_error": "It usually reads low, and it failed its check on films. For about 55 bulk oxide glasses at room temperature, it gave a median 0.8 of the measured value, and 0.65 to 1.1 for eight in ten. About a quarter of those were measured as diffusivities, which we multiplied by our own heat capacities. For 19 oxide and nitride films the median was 0.8 too, but that range was 0.5 to 1.6, and it predicted the changes between one laboratory's films no better than assuming none. In–Zn and In–Ga–Zn oxides read 0.45 to 0.75, and no oxide of Hf or Zr could be checked. Other temperatures are nearly unchecked, and the cold values can be much lower still, as Si₃N₄'s was at 100 K.", "at_300_k_w_per_m_k": 0.511, "along_x_y_and_z_at_300_k_w_per_m_k": [0.496, 0.513, 0.525], "by_temperature_w_per_m_k": {"100 K": 0.307, "150 K": 0.388, "200 K": 0.444, "250 K": 0.483, "300 K": 0.511, "400 K": 0.547, "500 K": 0.567, "600 K": 0.58}}, "dielectric_response": {"method": "Perturbation theory in r²SCAN+rVV10 by our DFT code, on a shifted 2×2×2 mesh, with the ions' part from the harmonic modes at Γ. One soft mode can dominate that part in a cell.", "known_error": "These weren't themselves checked against measurements. In 356 oxide cells both constants were a median 2% above those of a method in VASP, whose static constant erred by about 25% against measured oxides. That one was 1.6 to 1.8 times too high for five of nine films with much La or Zr, and only 0.4 to 0.6 of the four highest measured constants, those of Nb₂O₅, SrTa₂O₆, LaLuO₃ and a bismuth borate.", "electronic_dielectric_constant": 3.33, "static_dielectric_constant": 14.7, "mean_born_charges_e": {"Ba": 2.73, "La": 3.97, "O": -2.14, "Si": 3.12, "Zr": 4.56}}, "run_times": ["r²SCAN+rVV10 relaxation, perturbation theory with a field and Allen–Feldman sums in our DFT code (99 atoms): 626 s on 16 vCPUs (AMD EPYC)."]}